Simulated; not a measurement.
{"step": "Mo(N(CH3)2)3* → Mo(N(CH3)2)2* + N(CH3)2*", "face": "β-Mo₂N(001)", "about": "Part of a network of reactions for the thermal atomic layer deposition of Mo2N on itself. The slab was cut from the crystal at rev-vdW-DF2's lattice (a = 4.244, c = 7.987 Å), and is 10.3 Å thick, with its lowest 67% of atoms held and Mo and N outermost. In rev-vdW-DF2 it had the lowest surface energy of 12 endings with the film's own formula, of 8 low-index faces that aren't polar, each in its smallest cell. In rev-vdW-DF2's tests of this slab with Cl, CO and an adatom, a finer k-mesh than the energies' moved an energy of adsorption by up to 0.03 eV (1.3%), a wider cell (where the site was the same) by 0.01 eV (0.4%), and more held layers by 0.01 eV (0.6%), where the percentages are of those energies' mean size. In rev-vdW-DF2 3.5% of the bulk crystal's phonon modes are imaginary, down to 125i cm⁻¹, so it may distort, though this slab didn't. By that functional's static energies this ending would take up more N wherever the film is stable, so a lone fragment here binds to a face that would probably be partly covered. Vibrations are taken on a rigid slab, so by the reduced mass the stretch of a bond to one of its N, other than H's, can be a quarter or more too low. The film is taken to be this form of the crystal, though it may grow in another, or be amorphous.", "method": "Plane-wave PAW DFT in our DFT code. rev-vdW-DF2 made the structures and vibrations, from starts that learned potentials proposed, and r²SCAN+rVV10, optB88-vdW and RPBE are single points on those structures. optB88-vdW is close kin to rev-vdW-DF2, so their agreement shows little, and RPBE has no dispersion, so it binds large fragments too weakly. A star marks what is adsorbed. Each fragment is alone in its cell on a clean face, where a film that grows is crowded and rough. Energies are electronic, with no zero-point energy unless they say so. The slab is Mo108N54, with its lowest 108 atoms held, in a cell of 1.62 nm² by 27.5 Å, with a dipole correction. Its k-mesh is 2×2 shifted for structures and 2×2 shifted for energies, which are extrapolated from a Gaussian smearing of 0.2 eV. Each energy had a search for lower electronic states. rev-vdW-DF2's also tested for a magnet, and the other methods have spin only where it found one. Wavenumbers are with the slab held still, so by the reduced mass the stretch of a bond to one of its atoms is too low, by up to about half where that atom is much the lighter. Reactants and products are each at their lowest found, and apart, from runs that aren't among those timed here. Atoms count as bonded within 1.22 times the sum of their covalent radii plus 0.1 Å, and hollows of different stacking aren't told apart.", "search": "The learned potential PET-MAD began 18 scans and 40 guesses with the bonds half made, and refined the lowest, which it also tried at 24 other places. Another learned potential climbed from 32 copies of the lowest tops. DFT tried 2 of the lowest paths, and a lower one may exist. Moves between sites and conformers are taken to be faster than the step. One calculator jumped between all these structures, which is the likely cause of any warning on its trajectory's energy.", "known_errors": ["Against 15 barriers of small molecules on Ru, Rh, Ir and NiAl, derived from measurements (three are those of functionals that match molecular beams, one of them RPBE), the mean absolute error was 0.41 eV (46% of the mean size) in rev-vdW-DF2, 0.50 (55%) in r²SCAN+rVV10, 0.35 (39%) in optB88-vdW and 0.16 (18%) in RPBE. On average rev-vdW-DF2 put the 7 from the gas 0.56 eV (77%) too low, the 5 splittings on the surface 0.29 eV (31%) too low and the 3 recombinations 0.28 eV (22%) too high. In rev-vdW-DF2, 29 differences between them of over 0.2 eV (0.87 on average) were 58% off, and 86% had the right sign. So rev-vdW-DF2 missed our pass mark (0.2 eV and 25%, with differences under 50% off and 85% right in sign). RPBE met it. Trends between faces are barely tested. No measured case had a halogen, a precursor or a large ligand, or was on Mo or a silicide.", "In all 26 whole reactions that were checked against tabulated enthalpies (of metal halides, carbonyls and RuO₄), all four methods put the way from the gaseous precursor to the film too far uphill, by a mean 1.6 to 1.9 eV a molecule (47% to 57% of the mean size). Their spread doesn't show this error, and how it's shared among the steps is unknown.", "A random 162 steps were searched again on PET-MAD alone, about three times as hard and from another seed. In rev-vdW-DF2 its top was over 0.1 eV lower (about 14% of a typical barrier) in 24, and that much higher in 11. Only 10 of the lower ones were converged saddles that lead to the products, and those were at most 0.5 eV lower.", "As a test of the program alone, VASP made r²SCAN+rVV10 single points on the same structures for 1099 steps of smaller fragments without spin. Its barriers differed from our DFT code's by a mean 0.004 eV (0.6% of their mean size), and by at most 0.03."], "outcome": "The top is a saddle that was converged on DFT's forces, with a negative curvature along its mode. DFT relaxations from its two sides gave the structures before and after it. Those could stop at 0.05 eV/Å, so either may be a shelf and no true minimum.", "top_above_the_reactants_eV": {"rev-vdW-DF2": 0.88, "r²SCAN+rVV10": 0.9, "optB88-vdW": 0.88, "RPBE": 0.87, "range": "0.03 eV, 3% of their mean size (0.02 eV without RPBE)"}, "reaction_energy_eV": {"rev-vdW-DF2": 0.08, "r²SCAN+rVV10": 0.04, "optB88-vdW": 0.09, "RPBE": 0.38, "range": "0.34 eV, 231% of their mean size (0.05 eV without RPBE)", "signs": "agree"}, "rates": {"about": "By transition-state theory, at kT/h over the highest in free energy of the top and the two sides, with no tunnelling, diffusion or count of equivalent paths. Where two fragments meet, a constant is per site, and is to be multiplied by both coverages. The adsorbate's atoms vibrate harmonically on a rigid slab, with imaginary modes and those under 50 cm⁻¹ raised to that, which understates the entropy of what is loosely bound.", "°C": [200, 300, 400], "forward": {"rev-vdW-DF2_zero_point_change_to_the_top_eV": -0.06, "rev-vdW-DF2_prefactor_over_the_top_at_300_°C_per_s": "1.6e+13", "log10_rate_constant_per_s": {"rev-vdW-DF2": [4.4, 6.0, 7.1], "r²SCAN+rVV10": [4.3, 5.9, 7.0], "optB88-vdW": [4.4, 6.0, 7.1], "RPBE": [4.6, 6.1, 7.2], "range": [0.3, 0.2, 0.2], "range_without_RPBE": [0.1, 0.1, 0.1]}}, "backward": {"rev-vdW-DF2_zero_point_change_to_the_top_eV": -0.05, "rev-vdW-DF2_prefactor_over_the_top_at_300_°C_per_s": "2.8e+13", "log10_rate_constant_per_s": {"rev-vdW-DF2": [5.3, 6.8, 7.8], "r²SCAN+rVV10": [4.7, 6.3, 7.4], "optB88-vdW": [5.5, 6.9, 7.9], "RPBE": [8.7, 9.6, 10.2], "range": [4.0, 3.3, 2.8], "range_without_RPBE": [0.8, 0.6, 0.5]}}}, "in_rev-vdW-DF2": {"apart": {"Mo(N(CH3)2)3*": "Mo to 4 Mo; N to 1 Mo (×2)", "Mo(N(CH3)2)2*": "Mo to 4 Mo; N to 1 Mo (×2)", "N(CH3)2*": "N to 2 Mo"}, "along_the_path": {"before": {"eV_against_the_top_on_the_structures_mesh": -0.88, "parting_Mo1–N15_Å": 2.15, "bonded": "Mo to 4 Mo; N to 1 Mo (×2)"}, "top": {"eV_against_the_top_on_the_structures_mesh": 0.0, "parting_Mo1–N15_Å": 3.17, "bonded": "Mo to 4 Mo; N to 1 Mo (×2)"}, "after": {"eV_against_the_top_on_the_structures_mesh": -0.37, "parting_Mo1–N15_Å": 3.75, "bonded": "Mo to 4 Mo; N to 2 Mo; N to 1 Mo"}}, "at_the_top": {"bonds_to_the_slab_Å": {"Mo1–Mo(s)": [2.27, 2.81, 2.88, 3.18], "N15–Mo(s)": [2.08], "N24–Mo(s)": [2.19]}, "own_bonds_Å": {"Mo1–N6": 1.98, "C2–N6": 1.45, "N6–C7": 1.46, "C11–N15": 1.46, "N15–C16": 1.45, "Mo1–N24": 2.13, "C20–N24": 1.47, "N24–C25": 1.48}, "bader_charge_e": -0.52, "bader_charges_e": {"Mo1": 0.87, "C2": 0.34, "N6": -1.06, "C7": 0.33, "C11": 0.31, "N15": -1.06, "C16": 0.33, "C20": 0.3, "N24": -1.09, "C25": 0.29}, "work_function_eV": {"clean": 4.16, "with_it": 3.5}, "d_band_centre_of_the_bonded_atoms_when_clean_eV": -0.31, "largest_move_of_a_slab_atom_Å": 0.25, "wavenumbers_cm-1": "119i 58 64 77 94 103 111 118 126 158 169 177 183 196 231 240 251 257 265 270 279 299 303 316 336 358 466 503 520 532 896 913 935 1004 1010 1026 1042 1051 1060 1085 1098 1103 1113 1118 1138 1184 1189 1219 1340 1367 1374 1376 1389 1392 1400 1410 1413 1417 1420 1423 1427 1436 1437 1440 1446 1449 2714 2816 2850 2855 2857 2861 2866 2878 2885 2890 2903 2919 2928 2973 2980 2987 3023 3027", "structure_Å": "Mo1 0.00 0.00 1.60; C2 2.29 0.82 3.51; H3 2.44 1.79 4.04; H4 2.74 0.03 4.15; H5 2.84 0.84 2.56; N6 0.88 0.57 3.27; C7 0.12 0.56 4.51; H8 0.49 -0.23 5.20; H9 0.21 1.52 5.05; H10 -0.94 0.37 4.32; C11 -1.91 2.98 2.68; H12 -2.71 2.32 2.32; H13 -1.54 2.57 3.64; H14 -2.34 3.97 2.91; N15 -0.82 3.06 1.71; C16 0.25 3.85 2.28; H17 1.24 3.66 1.78; H18 0.05 4.94 2.25; H19 0.45 3.57 3.33; C20 -1.68 -2.22 2.78; H21 -1.49 -1.99 3.84; H22 -2.03 -3.27 2.71; H23 -2.48 -1.57 2.40; N24 -0.44 -2.04 1.99; C25 0.63 -2.79 2.67; H26 0.42 -3.88 2.62; H27 0.70 -2.50 3.73; H28 1.60 -2.60 2.19; Mo(s) 1.49 -0.09 -0.11; Mo(s) -2.57 -0.07 -0.28; Mo(s) -0.57 -2.18 -0.19; Mo(s) -0.65 2.12 -0.13"}}, "notes": ["Whatever has over nine atoms other than H is in a wider cell than the rest. Each energy is taken against its own cell's clean slab."], "doubts": ["Some of these results are doubtful; see the notes after them."], "notes_on_the_results": {"doubts": ["The top had the program's warning on its electronic state: density in vacuum."]}, "run_times": ["a search for a fragment's poses with the learned potential PET-MAD (190 atoms): 1,979 s on 16 vCPUs (Intel Xeon).", "a search for a step's saddles with the learned potential PET-MAD (190 atoms): 2,331 s on 16 vCPUs (AMD EPYC).", "rev-vdW-DF2 search for a saddle and its ends in our DFT code, with the learned potential PET-MAD choosing the steps (190 atoms): 9,875 s on 16 vCPUs (Intel Xeon).", "rev-vdW-DF2 relaxation of a slab in our DFT code (162 atoms): 446 s on 16 vCPUs (Intel Xeon).", "rev-vdW-DF2 single point on a slab in our DFT code, with a search for lower electronic states, 3 runs (162 to 190 atoms): 73 to 1,099 s each on 16 vCPUs (AMD EPYC, Intel Xeon).", "r²SCAN+rVV10 single point on a slab in our DFT code, with a search for lower electronic states, 2 runs (162 to 190 atoms): 229 to 851 s each on 16 vCPUs (AMD EPYC, Intel Xeon).", "optB88-vdW single point on a slab in our DFT code, with a search for lower electronic states, 2 runs (162 to 190 atoms): 88 to 314 s each on 16 vCPUs (Intel Xeon).", "RPBE single point on a slab in our DFT code, with a search for lower electronic states, 2 runs (162 to 190 atoms): 68 to 124 s each on 16 vCPUs (AMD EPYC).", "searches for saddles and their ends with a learned potential, and not DFT (190 atoms): 29 s on one shared H100.", "rev-vdW-DF2 force constants of an adsorbate by finite differences in our DFT code, 5 runs (190 atoms): 2,223 to 9,619 s each on 16 vCPUs (AMD EPYC, Intel Xeon)."]}